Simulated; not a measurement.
{"formula": "C12H8MnN6O5", "space_group": "P-1", "property": "magnetocrystalline anisotropy and orbital moments", "method": {"name": "r²SCAN with spin–orbit coupling, in the projected form, by second variation", "program": "dft", "known_error": "On insulators with first-row d³ or high-spin d⁵ ions in our tests, it missed the measured anisotropy by up to 0.35 meV per magnetic atom. On eight of those in the DFT code, second variation missed by up to 0.13 meV, which was half of that crystal's measured value, and gave the wrong sign for one with a tiny anisotropy. r²SCAN has no unique form for spins that can tilt. On 60 random magnets with small cells, in the DFT code but with older PAW data and coarser k-meshes, the spin–orbit part in its multicollinear form, which we trust less, differed from the projected form's by a median of 21%, and had the other sign for 6. In the projected form, second variation came within 10% of self-consistent runs for 56 of the 58 of those that had both."}, "notes": ["The anisotropy is for 0 K, and includes the dipolar energy.", "The remaining notes are on the crystal's structure and ground state.", "Without a U, the gap in r²SCAN+rVV10 of a compound with moments on an open d shell can be several times too narrow.", "r²SCAN+rVV10 can choose the wrong magnetic order, or give one to a crystal that really has none."], "values": {"anisotropy_constant_MJ_per_m3": 0.0075, "anisotropy_energy_meV_per_magnetic_atom": 0.015, "easy_axis": "[0.51 0.11 1]", "hard_axis": "[−0.45 1 0.45]", "direction_is_clear_of_the_known_error": false}, "structure": {"cell": {"a": 8.728, "b": 9.268, "c": 9.59, "alpha": 108.76, "beta": 109.89, "gamma": 105.22}, "sites": [["Mn", "2i", 0.1215, 0.2981, 0.4875], ["C", "2i", 0.0669, 0.6093, 0.1694], ["C", "2i", 0.1167, 0.4831, 0.9341], ["C", "2i", 0.1306, 0.7067, 0.3525], ["C", "2i", 0.1437, 0.2628, 0.1578], ["C", "2i", 0.182, 0.5913, 0.0999], ["C", "2i", 0.2367, 0.671, 0.7198], ["C", "2i", 0.3205, 0.9466, 0.9438], ["C", "2i", 0.3775, 0.254, 0.3127], ["C", "2i", 0.3789, 0.8414, 0.8574], ["C", "2i", 0.3798, 0.1163, 0.6385], ["C", "2i", 0.4352, 0.1002, 0.0819], ["C", "2i", 0.4901, 0.6193, 0.2465], ["O", "2i", 0.0023, 0.9835, 0.6838], ["O", "2i", 0.0218, 0.7627, 0.3886], ["O", "2i", 0.0766, 0.6534, 0.6683], ["O", "2i", 0.2745, 0.7239, 0.4536], ["O", "2i", 0.286, 0.5554, 0.6765], ["N", "2i", 0.1973, 0.1902, 0.0532], ["N", "2i", 0.2492, 0.3035, 0.3187], ["N", "2i", 0.3492, 0.1871, 0.1547], ["N", "2i", 0.3493, 0.2556, 0.6492], ["N", "2i", 0.3705, 0.6815, 0.1991], ["N", "2i", 0.4516, 0.8516, 0.2725], ["H", "2i", -0.0053, 0.0712, 0.6488], ["H", "2i", 0.0274, 0.2892, 0.1194], ["H", "2i", 0.0673, 0.0456, 0.8047], ["H", "2i", 0.208, 0.4719, 0.8821], ["H", "2i", 0.1785, 0.9034, 0.9035], ["H", "2i", 0.276, -0.0096, 0.568], ["H", "2i", 0.4588, 0.4879, 0.2061], ["H", "2i", 0.4895, 0.2633, 0.4147]], "relaxed_in": "r²SCAN+rVV10", "starting_structure": "a measured one from the Crystallography Open Database"}, "ground_state": {"method": "r²SCAN+rVV10", "program": "dft", "energy_above_hull_meV_per_atom": 229, "magnetic_order": "antiferromagnetic"}, "notes_on_the_results": {"notes": ["In the calculated order, spins are opposed in all of the Mn–Mn pairs at 4.74 Å and in all at 5.49 Å. The real crystal's pattern can be another.", "Spin–orbit coupling is added to the collinear state by second variation. In r²SCAN the spin moments within atomic spheres are Mn ±4.15 μB. Without spin–orbit coupling, and on a rough k-mesh, the gap is about 1.7 eV.", "The easiest direction comes out as [0.51 0.11 1]. Spins along [1 0.76 0.20] cost 0.0148 meV per magnetic atom more, and along [−0.45 1 0.45], the hardest, 0.0252. The barrier between the first two is K = 0.0075 MJ/m³. K is less than semilocal functionals usually miss by in an insulator, so which direction is easier isn't settled.", "In meV per magnetic atom, the energy along [1 0.76 0.20] less that along [0.51 0.11 1] is made of +0.0084 from spin–orbit coupling in second variation and +0.0064 from the dipolar fields between the atoms (without a sample's shape). Half the change in each element's spin–orbit energy is Mn +0.0056, C −0.0001, O +0.0029, N +0.0000, H +0.0000. That splits what two elements cause together equally between them, and would add up to the first part if second order were exact.", "Orbital moments projected on orthogonalised (Löwdin) atomic orbitals are all under 0.002 μB.", "The dipolar part is summed over the spin density of the run without spin–orbit coupling. It leaves out each atom's field on itself, taking an atom to be all the points that lie nearest to it. With touching spheres as the atoms, it would be +0.0047 meV per magnetic atom, in place of +0.0064.", "In its projected form, r²SCAN sees the spin density only along the direction that is being tested, so a tilt of the spins away from that direction has no exchange field.", "The finest k-mesh has 216 points, with a smearing of 0.05 eV. The directions are compared by their free energies at that smearing. The PAW data and the cutoff, of 594 eV, are the defaults of the DFT code."]}, "run_times": {"this_property": ["r²SCAN single point (64 atoms, 3×3×3 k-mesh, spin-polarised): 1.9 min on 8 vCPUs (Intel Xeon).", "NumPy and SciPy, dipolar sum over the spin density: 1.8 min on 8 vCPUs (Intel Xeon).", "r²SCAN single point with force-theorem magnetic anisotropy, continued from the converged state (64 atoms, 3×3×3 k-mesh, 6×6×6 k-mesh for the non-self-consistent bands, spin-polarised): 23 min on 8 vCPUs (Intel Xeon).", "Together these used 3.5 vCPU-hours."]}}